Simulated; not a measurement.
{"material": "amorphous Sn₅₄Zn₂₃Zr₁₄W₉ oxide", "nominal_atomic_percent": {"O": 65.03, "Sn": 18.88, "W": 3.15, "Zn": 8.04, "Zr": 4.9}, "how_its_cells_were_made": "The learned potential PET-MAD-S 1.6 cooled 6 melts of about 100 atoms (starting temperature 3400 to 3800 K) at 74 to 84 K/ps, with its pressure corrected to DFT's, to 45% of their starting temperature, and then to 300 K in a few ps. VASP, in r²SCAN+rVV10 without spin, then relaxed each glass's atoms and volume at 0 K. Springs kept the hot anions from pairing. So fast a quench leaves more disorder than a real glass has, and the composition may really crystallise or unmix.", "cell": "Number 2 of 6. One cell's values scatter about the glass's.", "atoms_in_the_cell": {"O": 65, "Sn": 19, "W": 3, "Zn": 8, "Zr": 5}, "structure": {"method": "A learned potential's quench, last relaxed in r²SCAN+rVV10 by our DFT code.", "cubic_cell_side_angstrom": 10.851, "positions_angstrom": {"O": [[10.81, 0.81, 9.8], [2.4, 0.48, 4.78], [8.13, 0.55, 5.67], [0.21, 7.74, 3.86], [4.27, 0.28, 6.66], [1.3, 8.4, 8.4], [1.79, 4.88, 1.54], [8.62, 7.27, 8.83], [6.37, 8.8, 7.45], [3.15, 3.31, 5.92], [8.06, 1.22, 2.99], [10.83, 10.14, 2.61], [2.02, 3.0, 3.37], [10.4, 7.76, 6.78], [5.8, 3.58, 6.55], [7.56, 3.47, 4.57], [5.58, 1.41, 4.54], [1.75, 6.18, 5.97], [5.23, 3.99, 9.26], [4.03, 9.21, 0.46], [8.14, 2.23, 9.8], [8.6, 2.8, 7.12], [5.91, 6.66, 9.46], [4.21, 2.18, 1.94], [1.38, 0.39, 7.73], [6.5, 3.13, 0.83], [8.2, 9.3, 2.76], [7.96, 6.25, 4.16], [4.56, 5.72, 6.44], [2.85, 7.0, 10.68], [0.09, 4.67, 3.88], [8.37, 8.77, 5.11], [5.88, 9.46, 4.75], [3.08, 2.32, 8.24], [3.74, 9.2, 8.6], [3.4, 10.29, 2.84], [7.14, 6.08, 6.84], [5.98, 0.28, 1.69], [2.84, 5.48, 3.81], [10.46, 1.7, 3.95], [2.43, 3.27, 10.63], [9.26, 10.15, 7.99], [6.65, 9.89, 9.79], [2.45, 5.26, 8.4], [5.32, 6.78, 4.26], [10.37, 6.47, 1.58], [4.53, 5.47, 1.21], [0.08, 10.1, 5.26], [2.27, 0.25, 10.84], [8.9, 10.79, 0.5], [6.02, 8.05, 1.91], [2.99, 8.76, 5.2], [0.54, 1.79, 1.38], [2.49, 7.77, 2.62], [5.31, 4.02, 3.5], [10.26, 5.14, 7.01], [0.58, 2.69, 6.21], [4.73, 0.94, 10.04], [8.08, 5.11, 10.73], [0.26, 5.98, 9.65], [0.69, 8.91, 0.23], [6.42, 1.18, 7.94], [8.58, 8.1, 0.54], [9.57, 3.63, 2.04], [0.11, 3.2, 8.94]], "Sn": [[9.42, 6.52, 10.64], [2.42, 8.93, 10.03], [6.88, 8.08, 3.8], [0.16, 9.68, 7.24], [4.04, 4.11, 7.6], [0.85, 6.55, 7.7], [4.13, 7.47, 1.46], [1.08, 6.24, 2.84], [2.55, 1.45, 6.49], [1.67, 1.78, 9.57], [5.2, 10.44, 8.45], [4.03, 0.33, 1.1], [0.05, 10.73, 0.67], [2.04, 5.18, 10.39], [6.9, 2.01, 6.07], [4.36, 10.61, 4.67], [6.17, 2.3, 9.76], [3.5, 6.87, 5.2], [3.59, 4.04, 2.43]], "W": [[0.27, 2.82, 2.81], [6.97, 7.22, 8.18], [10.25, 3.39, 7.34]], "Zn": [[8.85, 0.51, 9.38], [8.53, 3.29, 0.48], [8.9, 4.63, 3.6], [9.84, 8.3, 2.13], [7.89, 9.76, 6.69], [9.59, 7.29, 5.13], [6.08, 5.1, 10.85], [1.7, 4.31, 5.16]], "Zr": [[7.25, 9.65, 0.79], [6.32, 2.16, 2.73], [9.09, 10.74, 4.01], [6.21, 5.03, 5.08], [1.57, 9.54, 3.88]]}}, "density": {"method": "The volume that VASP's r²SCAN+rVV10 gave after the learned potential's quench.", "known_error": "It was 4% from the measured density (root mean square) in 45 oxide glasses and dense films.", "g_per_cm3": 6.27}, "thermal_conductivity": {"method": "Calculated by the harmonic theory of Allen and Feldman, in r²SCAN+rVV10 without spin, by our plane-wave PAW DFT code. That relaxed the cell's atoms again at its volume, to 0.003 eV/Å, and found its force constants by perturbation theory, at 500 eV and Γ. They were interpolated to 4×4×4 wavevectors, with the long-ranged forces of the Born charges. A mode's diffusivity sums its couplings to the others by the heat flux, and we gave that sum's delta function a Gaussian's standard deviation of 1 meV, which is four spacings of the lower half of the modes. The modes have Bose–Einstein statistics, and the structure is frozen at every temperature. Anharmonicity, the long free paths of sound waves, any electrons' heat and a film's interfaces are left out.", "known_error": "It usually reads low, and it failed its check on films. For about 55 bulk oxide glasses at room temperature, it gave a median 0.8 of the measured value, and 0.65 to 1.1 for eight in ten. About a quarter of those were measured as diffusivities, which we multiplied by our own heat capacities. For 19 oxide and nitride films the median was 0.8 too, but that range was 0.5 to 1.6, and it predicted the changes between one laboratory's films no better than assuming none. In–Zn and In–Ga–Zn oxides read 0.45 to 0.75, and no oxide of Hf or Zr could be checked. Other temperatures are nearly unchecked, and the cold values can be much lower still, as Si₃N₄'s was at 100 K.", "at_300_k_w_per_m_k": 0.813, "along_x_y_and_z_at_300_k_w_per_m_k": [0.817, 0.832, 0.789], "by_temperature_w_per_m_k": {"100 K": 0.442, "150 K": 0.592, "200 K": 0.694, "250 K": 0.764, "300 K": 0.813, "400 K": 0.873, "500 K": 0.906, "600 K": 0.926}}, "dielectric_response": {"method": "Perturbation theory in r²SCAN+rVV10 by our DFT code, on a shifted 2×2×2 mesh, with the ions' part from the harmonic modes at Γ. One soft mode can dominate that part in a cell.", "known_error": "These weren't themselves checked against measurements. In 356 oxide cells both constants were a median 2% above those of a method in VASP, whose static constant erred by about 25% against measured oxides. That one was 1.6 to 1.8 times too high for five of nine films with much La or Zr, and only 0.4 to 0.6 of the four highest measured constants, those of Nb₂O₅, SrTa₂O₆, LaLuO₃ and a bismuth borate.", "electronic_dielectric_constant": 4.22, "static_dielectric_constant": 14.0, "mean_born_charges_e": {"O": -2.11, "Sn": 4.19, "W": 4.52, "Zn": 2.23, "Zr": 5.24}}, "run_times": ["r²SCAN+rVV10 relaxation, perturbation theory with a field and Allen–Feldman sums in our DFT code (100 atoms): 671 s on 16 vCPUs (AMD EPYC)."]}